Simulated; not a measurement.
{"material": "amorphous SiO₂/largely crystalline HfO₂ with an oxide layer of Rb, at 10.9×10¹⁴ cations/cm²", "family": "thinner and thicker dipole layers between amorphous silica and largely crystalline hafnia", "design": {"dopant": "Rb", "codopant": null, "share": 50, "cations": 12}, "added_cations_1e14_per_cm2": {"Rb": 10.88}, "method": "Learned potentials made this structure. NEP89 quenched the two films, and PET-MAD relaxed them, and then, with every mass set to 25 u, melted the middle of the stack at 5000 K, held it at 3200 K for 4.5 ps, cooled it to 1400 K in 9 ps and then to 100 K, and relaxed it. r²SCAN at 500 eV (PAW, Γ point, dipole correction) then relaxed it for up to 12 steps, towards 0.12 eV/Å. Atoms tagged 0 stayed where the potentials put them, and those tagged 2 moved as one body. The undoped stacks' and crystalline oxides' values were calculated beforehand in the DFT code, with the same PAW files. A threshold shift is the vacuum step of a blank, which is the same stack with a layer of HfO₂, less this stack's. The blank's layer has as many cations as this one. What HSE06 adds to the blank is taken from a blank with eight. No cell was tested for whether bonds still join the silica to the hafnia.", "check_against_measurements": "At this dose the method failed its check. With La, Al and Y, mean shifts from the blank were 0.37 V off, where predicting no shift gives 0.29, though the three came out in the measured order. From the stack with no layer, which wasn't the check's zero, they were 0.20 V off. The measured values were interpolated or scaled from other doses, and the other elements and quantities are unchecked at this one. No measured shift was compared for Rb.", "limits": "There is no silicon channel, gate metal or fixed charge, and the layer was put at the interface by hand. The potentials have no explicit long-range electrostatics. PET-MAD's energies favour large dipoles more than r²SCAN's do, so it probably exaggerates differences between layers. The slab's free faces can set its gap. The melt's height is fixed by an assumed volume for each oxide, which the added thickness mostly repeats.", "note": "This is one small glass. Its step scatters from glass to glass by 0.6 to 1.2 V, depending on the layer, so only the mean of many is a prediction. A state's shares are as the DFT code divides it among the atoms, and another division would give other shares.", "zero_of_the_shifts": "The blank only adds HfO₂ to HfO₂, which should shift nothing, yet its vacuum step lies 0.41 ± 0.05 V from that of the stack with no layer, for an unknown cause. So the zero of these shifts is unsure by about that much, and those from the blank were mostly more negative than the measured ones.", "threshold_shift_of_all_cells_V": {"mean": -2.973, "standard_error": 0.124, "cells": 98, "mean_from_the_stack_with_no_layer": -2.576}, "r2SCAN": {"vacuum_step_hafnia_less_silica_eV": 1.384, "slab_gap_eV": 2.925, "highest_filled_state_shares": {"O": 0.95, "Si": 0.0, "Hf": 0.05, "Rb": 0.0}, "lowest_empty_state_shares": {"O": 0.7, "Si": 0.26, "Hf": 0.0, "Rb": 0.03}, "threshold_shift_V": -2.854, "largest_force_left_eV_per_angstrom": 0.297, "dopants": {"Rb": {"effective_coordination_number": 5.83, "oxygen_bond_angstrom": 2.904, "share_of_its_oxygens_on_Si": 0.51, "share_of_its_oxygens_on_Hf": 0.49}}, "Si_O_Si_bridges": 45, "oxygens_on_one_Si": 6, "O_O_bonds": 0}, "structure_from_the_learned_potentials": {"cell_angstrom": [10.5, 10.5, 31.0], "elements": "O O O O O Si Si O Si Si Si O Si Si O O O Si O Si Si O O Si Si Si O O O O O Si O O O O O O O O Si O O O Si O O O O O O O O Si O O O Si Si O Si Si Si O Si O Si O O O O O Hf O O O Hf O Hf O O O O O O O Hf O O O Hf Hf O O O O Hf O O O O O O Hf Hf O Hf O Hf O O Hf O O Hf Hf O O Hf O Hf O Hf O Hf O Hf O O Hf O Hf O O Hf O O O O O O O Hf Hf O Rb O Rb Rb Rb O Rb Rb Rb O Rb Rb Rb Rb O O Rb", "tags": "101011000000111100101101001100010011001110100001010111001011010010110110211222221212112212212221212111111112222111222112211211122212121221211211111111111111111111", "positions_angstrom": [[1.524, 9.156, 11.581], [6.463, 9.793, 5.348], [7.262, 5.047, 12.414], [7.145, 3.904, 5.729], [4.67, 5.408, 11.931], [9.478, 0.83, 9.145], [5.062, 9.721, 6.186], [4.737, 3.018, 6.272], [2.286, 0.317, 6.266], [1.471, 7.931, 7.535], [6.609, 5.971, 8.621], [3.157, 4.156, 8.002], [2.762, 8.451, 12.478], [8.906, 4.763, 12.105], [1.378, 8.239, 9.131], [2.451, 4.207, 12.914], [5.326, 6.929, 8.247], [5.747, 4.28, 6.464], [2.74, 9.053, 13.918], [3.699, 2.698, 7.462], [1.428, 9.586, 10.033], [2.511, 5.264, 10.389], [3.79, 0.089, 5.63], [2.97, 5.36, 11.997], [8.681, 3.822, 6.297], [6.807, 9.943, 8.615], [10.424, 10.258, 9.908], [4.038, 8.683, 11.42], [4.597, 8.189, 6.076], [6.177, 4.528, 8.015], [0.676, 4.201, 8.641], [3.542, 1.495, 9.944], [8.748, 3.639, 7.917], [8.982, 10.395, 5.409], [9.725, 5.849, 12.869], [6.668, 5.893, 10.18], [1.889, 9.407, 6.977], [8.011, 6.479, 7.901], [9.752, 2.258, 9.841], [7.838, 0.597, 9.207], [2.174, 4.132, 9.319], [4.516, 2.015, 8.681], [6.717, 2.012, 12.749], [9.978, 0.842, 7.625], [9.97, 1.032, 6.009], [5.452, 10.163, 7.725], [8.366, 7.775, 5.586], [2.415, 2.677, 10.068], [2.732, 6.909, 7.282], [2.638, 0.148, 9.698], [0.962, 0.732, 5.402], [5.984, 10.085, 12.473], [4.543, 1.376, 11.2], [5.347, 1.108, 12.682], [9.45, 2.54, 5.65], [2.49, 1.681, 7.139], [6.314, 7.554, 12.099], [7.912, 9.303, 5.927], [5.625, 8.898, 11.453], [6.322, 9.166, 9.974], [9.066, 6.73, 6.641], [6.15, 5.98, 11.713], [4.341, 6.862, 6.937], [4.889, 5.607, 6.032], [8.331, 1.912, 13.329], [9.337, 5.275, 5.959], [9.723, 3.768, 9.231], [9.01, 0.538, 12.924], [0.046, 7.358, 6.971], [2.509, 6.843, 12.474], [9.154, 4.706, 10.42], [7.828, 9.237, 7.561], [9.633, 9.408, 24.112], [9.624, 9.297, 22.049], [1.73, 0.105, 20.008], [0.245, 0.659, 23.832], [6.964, 7.658, 25.203], [5.813, 2.408, 25.642], [4.373, 2.406, 24.122], [3.005, 9.4, 25.585], [6.813, 9.597, 18.469], [0.56, 5.909, 25.648], [0.356, 5.146, 17.56], [5.813, 5.912, 25.642], [5.417, 2.268, 17.062], [9.146, 2.485, 21.928], [6.965, 4.159, 25.208], [3.003, 5.903, 25.596], [1.625, 2.184, 17.417], [0.246, 4.157, 23.836], [9.63, 2.409, 24.115], [9.127, 5.92, 18.23], [2.968, 0.657, 23.637], [5.493, 4.156, 23.826], [3.004, 2.399, 25.601], [9.159, 7.574, 19.661], [9.631, 5.909, 24.111], [6.867, 1.284, 20.78], [0.561, 2.406, 25.652], [8.948, 7.642, 17.104], [8.798, 4.537, 19.99], [5.982, 3.856, 19.946], [9.33, 0.291, 19.687], [5.826, 10.249, 20.217], [1.706, 3.934, 18.486], [7.001, 6.144, 21.388], [0.579, 0.963, 18.709], [5.494, 7.655, 23.817], [4.376, 5.905, 24.122], [2.97, 7.644, 23.636], [8.252, 2.412, 25.58], [8.44, 7.533, 21.568], [4.386, 0.912, 19.441], [4.299, 9.904, 21.59], [1.713, 7.654, 25.221], [1.711, 4.154, 25.228], [8.221, 4.158, 23.623], [3.582, 4.41, 17.943], [4.73, 2.857, 18.724], [8.22, 0.663, 23.623], [6.962, 0.659, 25.206], [9.728, 5.855, 22.026], [3.065, 1.043, 21.204], [8.252, 9.409, 25.573], [7.352, 4.254, 21.29], [0.172, 2.805, 19.478], [8.764, 9.14, 18.404], [2.968, 4.146, 23.644], [0.562, 9.406, 25.649], [4.378, 9.405, 24.114], [1.505, 2.701, 21.92], [1.713, 0.654, 25.224], [2.969, 2.843, 19.876], [0.249, 7.659, 23.827], [0.018, 3.895, 21.229], [5.813, 9.408, 25.635], [8.253, 5.912, 25.575], [7.669, 5.114, 17.425], [8.223, 7.656, 23.62], [1.561, 4.989, 20.389], [4.109, 5.73, 21.965], [5.491, 0.658, 23.82], [8.548, 0.49, 21.51], [3.115, 4.112, 21.572], [4.295, 2.489, 22.036], [6.702, 2.936, 10.213], [4.39, 1.288, 13.892], [0.469, 7.863, 15.159], [9.151, 8.49, 11.857], [6.571, 4.253, 15.181], [9.091, 3.204, 12.552], [0.048, 4.072, 14.934], [1.297, 1.49, 12.651], [3.46, 3.379, 15.282], [7.25, 9.184, 21.224], [8.096, 2.416, 17.832], [7.235, 10.232, 15.321], [5.293, 6.472, 19.177], [3.61, 0.043, 16.203], [8.34, 2.255, 14.891], [10.172, 10.202, 17.39], [1.716, 7.822, 21.253]]}, "structure_after_r2SCAN": {"cell_angstrom": [10.5, 10.5, 31.0], "elements": "O O O O O Si Si O Si Si Si O Si Si O O O Si O Si Si O O Si Si Si O O O O O Si O O O O O O O O Si O O O Si O O O O O O O O Si O O O Si Si O Si Si Si O Si O Si O O O O O Hf O O O Hf O Hf O O O O O O O Hf O O O Hf Hf O O O O Hf O O O O O O Hf Hf O Hf O Hf O O Hf O O Hf Hf O O Hf O Hf O Hf O Hf O Hf O O Hf O Hf O O Hf O O O O O O O Hf Hf O Rb O Rb Rb Rb O Rb Rb Rb O Rb Rb Rb Rb O O Rb", "tags": "101011000000111100101101001100010011001110100001010111001011010010110110211222221212112212212221212111111112222111222112211211122212121221211211111111111111111111", "positions_angstrom": [[1.539, 9.146, 11.564], [6.463, 9.793, 5.348], [7.311, 5.104, 12.413], [7.145, 3.904, 5.729], [4.7, 5.394, 11.905], [9.472, 0.825, 9.158], [5.062, 9.721, 6.186], [4.737, 3.018, 6.272], [2.286, 0.317, 6.266], [1.471, 7.931, 7.535], [6.609, 5.971, 8.621], [3.157, 4.156, 8.002], [2.805, 8.419, 12.391], [8.942, 4.762, 12.102], [1.388, 8.234, 9.123], [2.485, 4.172, 12.852], [5.326, 6.929, 8.247], [5.747, 4.28, 6.464], [2.872, 8.991, 13.836], [3.699, 2.698, 7.462], [1.413, 9.582, 10.025], [2.549, 5.266, 10.348], [3.79, 0.089, 5.63], [3.004, 5.336, 11.954], [8.681, 3.822, 6.297], [6.807, 9.943, 8.615], [10.408, 10.227, 9.885], [4.045, 8.648, 11.298], [4.597, 8.189, 6.076], [6.177, 4.528, 8.015], [0.676, 4.201, 8.641], [3.527, 1.486, 9.936], [8.748, 3.639, 7.917], [8.982, 10.395, 5.409], [9.836, 5.803, 12.84], [6.683, 5.881, 10.172], [1.889, 9.407, 6.977], [8.011, 6.479, 7.901], [9.763, 2.257, 9.83], [7.828, 0.615, 9.174], [2.172, 4.125, 9.311], [4.516, 2.015, 8.681], [6.668, 2.0, 12.746], [9.978, 0.842, 7.625], [9.97, 1.032, 6.009], [5.452, 10.163, 7.725], [8.366, 7.775, 5.586], [2.403, 2.668, 10.042], [2.732, 6.909, 7.282], [2.621, 0.144, 9.668], [0.962, 0.732, 5.402], [5.952, 10.072, 12.437], [4.523, 1.367, 11.188], [5.316, 1.081, 12.676], [9.45, 2.54, 5.65], [2.49, 1.681, 7.139], [6.31, 7.556, 12.072], [7.912, 9.303, 5.927], [5.625, 8.889, 11.418], [6.339, 9.148, 9.95], [9.066, 6.73, 6.641], [6.172, 5.983, 11.705], [4.341, 6.862, 6.937], [4.889, 5.607, 6.032], [8.321, 1.849, 13.229], [9.337, 5.275, 5.959], [9.726, 3.766, 9.232], [9.007, 0.589, 12.585], [0.046, 7.358, 6.971], [2.527, 6.82, 12.405], [9.157, 4.711, 10.405], [7.828, 9.237, 7.561], [10.154, 9.595, 23.911], [10.154, 9.499, 21.837], [2.243, 0.294, 19.878], [0.766, 0.846, 23.632], [7.485, 7.845, 25.002], [6.334, 2.595, 25.441], [4.894, 2.594, 23.922], [3.526, 9.587, 25.384], [7.359, 9.768, 18.322], [1.082, 6.096, 25.447], [1.037, 5.492, 17.405], [6.334, 6.099, 25.441], [5.86, 2.453, 16.902], [9.637, 2.69, 21.703], [7.486, 4.346, 25.007], [3.524, 6.09, 25.395], [2.019, 2.398, 17.207], [0.767, 4.344, 23.635], [10.151, 2.596, 23.914], [9.727, 6.033, 18.018], [3.489, 0.844, 23.436], [6.014, 4.344, 23.625], [3.525, 2.586, 25.4], [9.726, 7.783, 19.477], [10.152, 6.096, 23.91], [7.388, 1.464, 20.549], [1.082, 2.593, 25.451], [9.374, 7.754, 16.941], [9.289, 4.768, 19.743], [6.528, 4.075, 19.739], [9.823, 0.503, 19.476], [6.356, 10.408, 20.043], [2.237, 4.125, 18.322], [7.522, 6.351, 21.192], [1.077, 1.157, 18.605], [6.016, 7.842, 23.616], [4.897, 6.092, 23.921], [3.492, 7.832, 23.436], [8.773, 2.599, 25.379], [8.971, 7.74, 21.368], [4.91, 1.078, 19.295], [4.815, 10.043, 21.42], [2.234, 7.841, 25.02], [2.232, 4.34, 25.027], [8.742, 4.345, 23.422], [4.119, 4.592, 17.786], [5.236, 3.036, 18.594], [8.742, 0.85, 23.422], [7.483, 0.846, 25.005], [10.223, 6.034, 21.814], [3.601, 1.184, 21.067], [8.773, 9.596, 25.372], [7.895, 4.471, 21.107], [0.665, 3.04, 19.296], [9.332, 9.279, 18.186], [3.489, 4.333, 23.443], [1.083, 9.593, 25.448], [4.899, 9.592, 23.913], [2.003, 2.897, 21.743], [2.234, 0.842, 25.023], [3.453, 2.995, 19.672], [0.77, 7.846, 23.626], [0.533, 4.096, 21.051], [6.334, 9.595, 25.434], [8.774, 6.099, 25.374], [8.726, 4.987, 16.866], [8.744, 7.843, 23.419], [2.086, 5.177, 20.207], [4.622, 5.898, 21.754], [6.012, 0.846, 23.62], [9.054, 0.682, 21.325], [3.618, 4.281, 21.393], [4.816, 2.667, 21.821], [6.715, 2.935, 10.251], [4.337, 1.223, 13.874], [0.834, 7.326, 15.016], [9.164, 8.51, 12.116], [6.866, 4.384, 15.205], [9.036, 3.209, 12.52], [0.07, 3.883, 15.066], [1.27, 1.511, 12.699], [3.752, 3.477, 15.176], [7.759, 9.382, 21.087], [8.536, 2.504, 17.805], [6.685, 10.674, 15.694], [5.553, 6.769, 19.356], [3.2, -0.008, 16.074], [8.415, 2.079, 14.795], [10.872, 10.276, 17.287], [2.178, 8.018, 21.064]]}, "run_times": ["melt and quench of 2 cells with the learned potential PET-MAD, 64 runs (162 atoms): 3,650 to 7,437 s each on 4 vCPUs (AMD EPYC).", "r²SCAN relaxation, 106 runs (162 atoms): 187 to 972 s each on 16 vCPUs (AMD EPYC, Intel Xeon).", "HSE06 single point, 4 runs (162 atoms): 448 to 1,031 s each on 16 vCPUs (AMD EPYC, Intel Xeon).", "r²SCAN relaxation (162 atoms): 435 s on 16 vCPUs (AMD EPYC)."]}